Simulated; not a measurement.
{"formula": "Sc3Zn3Ga", "space_group": "Imm2", "property": "orbital make-up of the electronic states", "method": {"name": "r²SCAN, with Löwdin's projections of the states", "program": "our DFT code", "known_error": "In our tests on 61 crystals, our DFT code and VASP agreed within 0.05 eV on a centre and 1 point on a share nine times in ten, but another choice of orbitals often changes a share by 10 to 60% of itself, and typically moves a centre by 0.1 eV, or by 0.3 for an early metal's d and 0.7 for a metal's p."}, "notes": ["Our DFT code projects the states on free atoms' orbitals, made orthogonal by Löwdin's method, and our own script averages over energy, so counts and shares are approximate.", "A shell's centre is the mean energy of the middle 80% of its filled states, over all its element's atoms, and its marks are the means around their 10% and 90% points. Its count includes its share of the bonds, so a formally empty shell has one too.", "In our tests against measurement (in arXiv:1505.05245 and arXiv:2007.11150), r²SCAN put the d states of Zn and Cd 1.6 to 3.2 eV too high.", "Energies are from the Fermi level, and states are counted down to −17 eV. A shell may have gaps between its marks, so its centre is a mean and needn't be a level. Weight in a distant band can pull a mark far out, and the centre too.", "Densities of states are of both spins, and are converged to about 5%, except beside narrow peaks and in dips. Those at the Fermi level are averaged over about 0.1 eV, so beside a steep edge they take in its tail.", "The rest of the states lies in shells that aren't named, such as most elements' outer s, or in no orbital, as between the atoms. Most metals' empty p shells aren't projected on, so their neighbours' counts and shares take in part of that weight.", "The d shell of Sc is wide enough to take in part of the neighbours' states, so its weight in the filled states and at the Fermi level can be too high."], "caution": "The crystal's structure or ground state is in some doubt; see the notes after the results.", "values": {"filled_shells": {"Sc 3d": {"electrons_per_atom": 2.0, "centre_eV": -1.44, "lower_mark_eV": -4.9, "upper_mark_eV": -0.2}, "Zn 3d": {"electrons_per_atom": 9.9, "centre_eV": -7.31, "lower_mark_eV": -7.7, "upper_mark_eV": -6.9}, "Ga 4s": {"electrons_per_atom": 1.4, "centre_eV": -6.67, "lower_mark_eV": -8.9, "upper_mark_eV": -2.8}, "Ga 4p": {"electrons_per_atom": 3.0, "centre_eV": -2.63, "lower_mark_eV": -6.4, "upper_mark_eV": -0.7}}, "states_at_the_fermi_level_per_eV_per_atom": 0.59, "mean_states_per_eV_per_atom_in_ranges_from_the_fermi_level": {"−1.5 to 0 eV": 0.66, "−0.3 to 0 eV": 0.62, "0 to 0.3 eV": 0.69, "0 to 1.5 eV": 0.65}, "shares_at_the_fermi_level_percent": {"Sc 3d": 73, "Ga 4p": 6, "Zn 3d": 1, "the rest": 19}, "states_at_the_fermi_level_per_eV_per_atom_of_its_element": {"Sc 3d": 1.01, "Zn 3d": 0.015, "Ga 4s": 0.012, "Ga 4p": 0.26}}, "structure": {"cell": {"a": 3.306, "b": 4.252, "c": 18.278}, "sites": [["Sc", "2a", 0, 0, 0], ["Sc", "2a", 0, 0, 0.393], ["Sc", "2b", 0, 0.5, 0.1974], ["Zn", "2a", 0, 0, 0.554], ["Zn", "2a", 0, 0, 0.8385], ["Zn", "2b", 0, 0.5, 0.7655], ["Ga", "2b", 0, 0.5, 0.6303]], "relaxed_in": "r²SCAN", "starting_structure": "a calculated one from the Alexandria database"}, "ground_state": {"method": "r²SCAN", "program": "our DFT code", "energy_above_hull_meV_per_atom": 58, "magnetic_order": "antiferromagnetic", "kind_of_order_is_decided_in_this_method": false}, "notes_on_the_results": {"notes": ["Within 1.5 eV of the Fermi level the density of states, per eV and atom and averaged over about 0.1 eV, is highest (0.87) at +0.75 eV. Within 1.5 eV of the Fermi level it is lowest (0.45) at +1.35 eV.", "The remaining notes are on the crystal's structure and ground state.", "The magnetic order is undecided, since the lowest states are too close to rank with confidence. DFT often gives a metal weak moments that the real one lacks, so this one's may not be real."]}, "run_times": {"this_property": ["Our DFT code, r²SCAN single point with density of states, 4 runs (14 atoms, 1,280-point k-mesh for the density of states, spin-polarised): from 2.5 min (264 k-points) to 9.8 min (624 k-points) on 16 vCPUs, summing to 25 min."]}}